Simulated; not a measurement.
{"formula": "KCr2F12", "space_group": "P-1", "property": "electric field gradients and quadrupole couplings", "method": {"name": "r²SCAN+U+rVV10 (U = 1 eV on Cr)", "program": "dft", "known_error": "In our tests on 74 crystals, none a known magnet or with a U, 83 quadrupole couplings lay typically 10% from the measured ones, but small ones can be far off, and in four salts with nearly degenerate d orbitals Fe's Mössbauer splittings were mostly 1.6 to 3 times too large."}, "notes": ["The gradients are for atoms at rest. Vzz is the tensor's principal value of largest size. A coupling is the size of eQVzz/h, for the isotope's tabulated quadrupole moment Q (Stone, IAEA, INDC(NDS)-0833, 2021). A site's number counts its element's sites in the structure's order.", "The gradients are those of the magnetic state, whose order, uneven filling of the orbitals or slight distortion can give a site a gradient or an asymmetry that the structure's symmetry forbids. Where it makes a site's atoms differ, the largest is given. An NQR line leaves out the hyperfine field of that order, which would split it.", "The remaining notes are on the crystal's structure and ground state.", "r²SCAN+U+rVV10 can choose the wrong magnetic order, or give one to a crystal that really has none."], "caution": "The crystal's structure or ground state is in some doubt; see the notes after the results.", "structure": {"cell": {"a": 4.725, "b": 4.742, "c": 8.744, "alpha": 101.6, "beta": 91.94, "gamma": 97.87}, "sites": [["K", "1a", 0, 0, 0], ["Cr", "2i", 0.3924, 0.3118, 0.7228], ["F", "2i", 0.1243, 0.4624, 0.8377], ["F", "2i", 0.1763, 0.9745, 0.6912], ["F", "2i", 0.2412, 0.386, 0.5577], ["F", "2i", 0.3349, 0.8336, 0.3772], ["F", "2i", 0.3943, 0.3492, 0.2275], ["F", "2i", 0.4662, 0.7731, 0.1031]], "relaxed_in": "r²SCAN+U+rVV10 (U = 1 eV on Cr)", "starting_structure": "a guess, made by putting other elements into another crystal's structure, and relaxing or resizing it with learned potentials"}, "values": {"sites": {"K": {"Vzz_1e21_V_per_m2": 0.69, "asymmetry": 0.24, "Vzz_axis": "at 86° to its shortest bond (to F)", "isotope": "39K", "quadrupole_coupling_size_MHz": 1.01, "highest_NQR_line_MHz": 0.511}, "Cr": {"Vzz_1e21_V_per_m2": 6.03, "asymmetry": 0.16, "isotope": "53Cr", "quadrupole_coupling_size_MHz": 21.9, "highest_NQR_line_MHz": 11.0}, "F1": {"Vzz_1e21_V_per_m2": 9.81, "asymmetry": 0.22}, "F2": {"Vzz_1e21_V_per_m2": 8.95, "asymmetry": 0.07}, "F3": {"Vzz_1e21_V_per_m2": 7.65, "asymmetry": 0.28}, "F4": {"Vzz_1e21_V_per_m2": 8.56, "asymmetry": 0.45}, "F5": {"Vzz_1e21_V_per_m2": 8.99, "asymmetry": 0.33}, "F6": {"Vzz_1e21_V_per_m2": 9.91, "asymmetry": 0.13}}}, "ground_state": {"method": "r²SCAN+U+rVV10", "program": "dft", "energy_above_hull_meV_per_atom": 12, "magnetic_order": "ferromagnetic", "kind_of_order_is_decided_in_this_method": false}, "notes_on_the_results": {"notes": ["At Cr, F1, F2, F3, F4, F5 and F6, a coarser mesh of k-points may change the gradient by up to a quarter, or by 0.04 × 10²¹ V/m² where it is small.", "The remaining notes are on the crystal's structure and ground state.", "The crystal's relaxation began in space group P1 with 15 atoms in the primitive cell, and ended within 0.03 Å of the higher symmetry of space group P-1.", "The magnetic order is undecided, since the lowest states are too close to rank with confidence.", "The electrons with a U may settle in several states, and this is the lowest that a search found in this cell.", "The ground state's Fermi level lies about 0.2 eV above a gap of about 1.4 eV, with 1 electron between them for every 15 atoms.", "The crystal comes out as a metal with its U, which suits insulators: a U favours moments, and an order of charges or orbitals that would open a gap can be missed."]}, "run_times": {"this_property": ["r²SCAN+U+rVV10 single point with electric field gradients, 2 runs (15 atoms, spin-polarised): 73 s (528 k-points) and 5.0 min (1,050 k-points) on 16 vCPUs."]}}